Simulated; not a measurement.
{"formula": "LiAgCuF6", "space_group": "C2/c", "property": "refractive index and optical absorption", "method": {"name": "r²SCAN by independent particles, moved to HSE06's gap, without excitons, local fields, phonons or spin–orbit coupling", "program": "dft", "known_error": "We have no test on magnets, and in our tests on 54 other crystals with direct gaps over 1.2 eV, it missed the refractive index measured below the gap by 3% on average."}, "notes": ["The onsets share the error of HSE06's gap. In our tests on 44 magnetic insulators of 3d metals, HSE06 missed the measured gap, mostly an edge of absorption, by 0.7 eV on average, and was usually too wide.", "The remaining notes are on the crystal's structure and ground state.", "r²SCAN can choose the wrong magnetic order, or give one to a crystal that really has none."], "caution": "Some of these results are doubtful; see the notes after them.", "values": {"refractive_index_at_long_wavelengths": 1.96, "electronic_permittivity": 3.84, "refractive_index_at_589_nm": 2.18, "refractive_index_at_589_nm_by_polarisation": {"along b": 2.07, "at 38° from a": 2.13, "at 37° from c": 2.32}, "birefringence_at_long_wavelengths": 0.167, "birefringence_at_589_nm": 0.251, "abbe_number": null, "onset_of_direct_absorption_at_1_per_μm_eV": 2.75, "onset_above_band_gap_eV": 0.09, "onset_of_direct_absorption_at_10_per_μm_eV": 2.95, "direct_absorption_at_589_nm_per_μm": 0, "efficiency_of_an_ideal_solar_cell_0.5_μm_thick_by_direct_absorption_percent": 7.8}, "structure": {"cell": {"a": 4.962, "b": 8.876, "c": 9.473, "beta": 91.65}, "sites": [["Li", "4e", 0, 0.3169, 0.25], ["Ag", "4a", 0, 0, 0], ["Cu", "4e", 0, 0.6495, 0.25], ["F", "8f", 0.1584, 0.4911, 0.3615], ["F", "8f", 0.1773, 0.2045, 0.8578], ["F", "8f", 0.1932, 0.1521, 0.3663]], "relaxed_in": "r²SCAN", "starting_structure": "a calculated one from the Alexandria database"}, "ground_state": {"method": "r²SCAN", "program": "dft", "energy_above_hull_meV_per_atom": 0, "magnetic_order": "antiferromagnetic", "kind_of_order_is_decided_in_this_method": false}, "notes_on_the_results": {"notes": ["Every transition is moved up by 1.81 eV, which makes the least direct gap 2.67 eV, as in HSE06. That is also its band gap, to within 0.02 eV.", "The transition across r²SCAN's least direct gap is forbidden or nearly so: its Kane energy 2|p|²/m is under 0.01 eV. No transition at that point up to 3.0 eV higher has a mean Kane energy of 1 eV.", "The polarisations' onsets lie close together: their spread, from where one reaches 1 per μm to where all do, is 0.05 eV.", "Up to 10 eV, the mean ε₂, smoothed by 0.1 eV, has peaks of 8.3 at 3.3 eV, 3.1 at 5.7 eV and 1.6 at 7.0 eV.", "The mean index rises by 0.2837 from 656 to 486 nm, for an Abbe number of 4.2, which doesn't count, since the crystal absorbs at or near those wavelengths.", "Sunlight (AM1.5G) offers 4.4 mA/cm² above the band gap of 2.66 eV, of which a film 500 nm thick on a mirror, with no reflection at its front, absorbs 3.6. With only the radiative loss of a perfect absorber with that gap, a film's efficiency would be 7.8%. That is as uncertain as the absorption near the edge.", "The shift exceeds the gap that it corrects, so the strength of the absorption near the edge is uncertain. Where that absorption is strong, the index is uncertain too, even at long wavelengths. In a magnet one shift for all transitions is crude, and those within an ion's own shell, which colour many such crystals, are missing.", "The remaining notes are on the crystal's structure and ground state.", "The crystal's relaxation began in space group P-31c with 18 atoms in the primitive cell, and didn't keep that symmetry.", "The magnetic order is undecided, since the states that were compared may fill their orbitals differently.", "Against the structure on which the magnetic orders were first compared, the lowest one's relaxation strains the crystal by up to 2.2% and shifts atoms by up to 0.23 Å.", "Without a U, the gap in r²SCAN of a compound with moments on an open d shell can be several times too narrow."]}, "run_times": {"this_property": ["HSE06 single point with band energies (36 atoms, 20 k-points, bands at 9 k-points, spin-polarised): 86 s on 16 vCPUs (AMD EPYC).", "r²SCAN single point with independent-particle optics (36 atoms, 90 k-points, 45-point k-mesh for the optics, 262 bands, k·p interpolation between the k-points, spin-polarised): 93 s on 16 vCPUs (Intel Xeon).", "r²SCAN single point with independent-particle optics (36 atoms, 90 k-points, 1 k-point for the optics, 45 empty bands, spin-polarised): 76 s on 16 vCPUs (Intel Xeon).", "Together these used 68 vCPU-minutes."]}}